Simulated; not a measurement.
{"formula": "Tl2CoNp3O12", "space_group": "P-1", "property": "electric field gradients and quadrupole couplings", "method": {"name": "r²SCAN+U (U = 2.3 eV on Co and 1 eV on Np)", "program": "dft", "known_error": "In our tests on 74 crystals, none a known magnet or with a U, 83 quadrupole couplings lay typically 10% from the measured ones, but small ones can be far off, and in four salts with nearly degenerate d orbitals Fe's Mössbauer splittings were mostly 1.6 to 3 times too large."}, "notes": ["The gradients are for atoms at rest. Vzz is the tensor's principal value of largest size. A coupling is the size of eQVzz/h, for the isotope's tabulated quadrupole moment Q (Stone, IAEA, INDC(NDS)-0833, 2021). A site's number counts its element's sites in the structure's order.", "Spin–orbit coupling is left out, which can move the gradients at and beside Tl and Np. In our tests it moved some heavy elements' by next to nothing, and Bi's in Bi₂Se₃ by over half.", "We haven't compared a gradient at Tl with measurement, so the known error doesn't cover it.", "The gradients are those of the magnetic state, whose order, uneven filling of the orbitals or slight distortion can give a site a gradient or an asymmetry that the structure's symmetry forbids. Where it makes a site's atoms differ, the largest is given. An NQR line leaves out the hyperfine field of that order, which would split it.", "The remaining notes are on the crystal's structure and ground state.", "The ground state's moments on neptunium are the spins alone, without the orbital moments that spin–orbit coupling brings. The real moments on neptunium, and their order, may be quite different, or they may vanish.", "In our tests on oxides, the gap in r²SCAN with a U missed measured ones by 0.5 eV on average, and was about as often too wide as too narrow.", "With spin–orbit coupling a gap in r²SCAN+U is usually too narrow, so it needn't be nearer the real one than the gap without.", "r²SCAN+U can choose the wrong magnetic order, or give one to a crystal that really has none.", "With a U, an order of the d orbitals can distort a crystal far more than it really does."], "caution": "Some of these results are doubtful; see the notes after them.", "values": {"sites": {"Tl": {"Vzz_1e21_V_per_m2": -9.36, "asymmetry": 0.78}, "Co": {"Vzz_1e21_V_per_m2": 5.47, "asymmetry": 0.47, "Vzz_axis": "towards a neighbouring O", "isotope": "59Co", "quadrupole_coupling_size_MHz": 55.5, "highest_NQR_line_MHz": 11.6}, "Np1": {"Vzz_1e21_V_per_m2": null}, "Np2": {"Vzz_1e21_V_per_m2": null}, "Np3": {"Vzz_1e21_V_per_m2": null}, "O1": {"Vzz_1e21_V_per_m2": 5.44, "asymmetry": 0.33, "isotope": "17O", "quadrupole_coupling_size_MHz": 3.37, "highest_NQR_line_MHz": 0.99}, "O2": {"Vzz_1e21_V_per_m2": 5.6, "asymmetry": 0.54, "isotope": "17O", "quadrupole_coupling_size_MHz": 3.47, "highest_NQR_line_MHz": 0.989}, "O3": {"Vzz_1e21_V_per_m2": 4.68, "asymmetry": 0.8, "isotope": "17O", "quadrupole_coupling_size_MHz": 2.9, "highest_NQR_line_MHz": 0.792}, "O4": {"Vzz_1e21_V_per_m2": 4.09, "asymmetry": 0.81, "isotope": "17O", "quadrupole_coupling_size_MHz": 2.53, "highest_NQR_line_MHz": 0.69}, "O5": {"Vzz_1e21_V_per_m2": 2.87, "asymmetry": 0.98, "isotope": "17O", "quadrupole_coupling_size_MHz": 1.77, "highest_NQR_line_MHz": 0.471}, "O6": {"Vzz_1e21_V_per_m2": 4.15, "asymmetry": 0.26, "isotope": "17O", "quadrupole_coupling_size_MHz": 2.57, "highest_NQR_line_MHz": 0.76}}}, "structure": {"cell": {"a": 7.399, "b": 7.47, "c": 7.48, "alpha": 64.07, "beta": 64.21, "gamma": 63.72}, "sites": [["Tl", "2i", 0.4906, 0.678, 0.7118], ["Co", "1a", 0, 0, 0], ["Np", "1b", 0, 0, 0.5], ["Np", "1c", 0, 0.5, 0], ["Np", "1d", 0.5, 0, 0], ["O", "2i", 0.0551, 0.6887, 0.0559], ["O", "2i", 0.0662, 0.0547, 0.6805], ["O", "2i", 0.0779, 0.7062, 0.6568], ["O", "2i", 0.2842, 0.9349, 0.9496], ["O", "2i", 0.3182, 0.3322, 0.9437], ["O", "2i", 0.3447, 0.9505, 0.2953]], "relaxed_in": "r²SCAN+U (U = 2.3 eV on Co and 1 eV on Np)", "starting_structure": "a calculated one from the Alexandria database"}, "ground_state": {"method": "r²SCAN+U", "program": "dft", "energy_above_hull_meV_per_atom": 108, "magnetic_order": "ferromagnetic", "kind_of_order_is_decided_in_this_method": false}, "notes_on_the_results": {"notes": ["In 10²¹ V/m², Vzz comes out as +51.8 (asymmetry 0.81) at Np1, +45.1 (asymmetry 0.89) at Np2 and +26.5 (asymmetry 0.30) at Np3. That isn't given as a value, since the f shell may be partly filled, and this calculation can't be relied on for which of its orbitals are filled.", "By Löwdin's projections, Co's d orbitals hold 6.87 electrons, and dxy + dx²−y² − (dxz + dyz)/2 − dz² is +0.60, with z along the axis of Vzz. These counts move charge from anions to cations, so they compare only between sites with like neighbours, and to about 0.03 electron. A positive imbalance makes Vzz more positive, but uneven p orbitals, which aren't counted, often outweigh it.", "Where the asymmetry is near 1, Vzz's sign and axis say little.", "The remaining notes are on the crystal's structure and ground state.", "The crystal's relaxation moved far from the starting structure.", "The crystal's relaxation began in space group R-3m with 18 atoms in the primitive cell, and didn't keep that symmetry.", "The electrons with a U may settle in several states, and this is the lowest that a search found in this cell."]}, "run_times": {"this_property": ["r²SCAN+U single point with electric field gradients (18 atoms, 5×5×5 k-mesh, spin-polarised): 37 s on 16 vCPUs (AMD EPYC).", "r²SCAN+U single point (18 atoms, 5×5×5 k-mesh, spin-polarised): 83 s on 16 vCPUs (Intel Xeon).", "Together these used 32 vCPU-minutes."]}}